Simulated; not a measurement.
{"formula": "HfZrCSb", "space_group": "P-3m1", "property": "electric field gradients and quadrupole couplings", "method": {"name": "r²SCAN", "program": "dft", "known_error": "In our tests on 74 crystals, 83 quadrupole couplings of various elements lay typically 10% from the measured ones, and within 25% four times in five, though small ones can be far off."}, "notes": ["The gradients are for atoms at rest. Vzz is the tensor's principal value of largest size. A coupling is the size of eQVzz/h, for the isotope's tabulated quadrupole moment Q (Stone, IAEA, INDC(NDS)-0833, 2021). A site's number counts its element's sites in the structure's order.", "Spin–orbit coupling is left out, which can move the gradients at and beside Hf and Sb. In our tests it moved some heavy elements' by next to nothing, and Bi's in Bi₂Se₃ by over half."], "caution": "Some of these results are doubtful; see the notes after them.", "structure": {"cell": {"a": 3.438, "c": 13.818}, "sites": [["Hf", "2d", "1/3", "2/3", 0.0862], ["Zr", "2d", "1/3", "2/3", 0.4115], ["C", "1a", 0, 0, 0], ["C", "1b", 0, 0, 0.5], ["Sb", "2d", "1/3", "2/3", 0.7528]], "relaxed_in": "r²SCAN", "starting_structure": "a calculated one from the Open Quantum Materials Database"}, "values": {"sites": {"Hf": {"Vzz_1e21_V_per_m2": 5.44, "asymmetry": 0.0, "isotope": "177Hf", "quadrupole_coupling_size_MHz": 443, "highest_NQR_line_MHz": 95.0}, "Zr": {"Vzz_1e21_V_per_m2": 2.85, "asymmetry": 0.0, "isotope": "91Zr", "quadrupole_coupling_size_MHz": 12.1, "highest_NQR_line_MHz": 3.64}, "C1": {"Vzz_1e21_V_per_m2": 0.01}, "C2": {"Vzz_1e21_V_per_m2": 0.14, "asymmetry": 0.0}, "Sb": {"Vzz_1e21_V_per_m2": -18.6, "asymmetry": 0.0, "Vzz_axis": "along c", "isotope": "121Sb", "quadrupole_coupling_size_MHz": 244, "highest_NQR_line_MHz": 73.3}}}, "ground_state": {"method": "r²SCAN", "program": "dft", "energy_above_hull_meV_per_atom": 83, "magnetic_order": "none"}, "notes_on_the_results": {"notes": ["By Löwdin's projections, Sb's p orbital along the axis of Vzz holds 1.33 electrons, and the two across it 1.13 each on average. These counts move charge from anions to cations, so they compare only between sites with like neighbours, and to about 0.03 electron. In our tests an imbalance of under 0.2 electron followed the gradient poorly.", "At Hf, Zr, C1 and C2, a coarser mesh of k-points may change the gradient by up to a quarter, or by 0.04 × 10²¹ V/m² where it is small.", "At C1 the asymmetry comes out as 0.00. Only Vzz is given as a value, and it shows only that the gradient is near zero, since in a metal so small a one may be mostly the k-mesh's noise."]}, "run_times": {"this_property": ["r²SCAN single point with electric field gradients, 2 runs (8 atoms): 12 s (1,805 k-points) and 20 s (3,042 k-points) on 16 vCPUs (Intel Xeon).", "r²SCAN single point (8 atoms, 784 k-points): 39 s on 4 vCPUs (Intel Xeon).", "Together these used 11 vCPU-minutes."]}}